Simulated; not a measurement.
{"formula": "Ba8SrAu5", "space_group": "C2/m", "property": "Bader charges", "method": {"name": "r²SCAN, with Bader's analysis of the density", "program": "our DFT code", "known_error": "In our tests on over 100 crystals, our DFT code's and VASP's mean charges of an element differed by 0.01 e in the median, and by about 0.3 e at most, in perchlorates, where our DFT code's match a calculation with all the electrons."}, "notes": ["Sites are numbered by element in the order of the structure's list, and are given only where an element's atoms differ by 0.05 e or more.", "A Bader charge is not an oxidation state: in a salt it's usually smaller, and in an alloy it also counts how the atoms share the space.", "Our own script averages the atoms' charges, and gives any maximum of the density on a bond between two like atoms of a non-metal or metalloid to those atoms.", "The values leave out spin–orbit coupling."], "caution": "Some of these results are doubtful; see the notes after them.", "structure": {"cell": {"a": 24.367, "b": 4.724, "c": 11.792, "beta": 103.62}, "sites": [["Ba", "4i", 0.0737, 0, 0.6595], ["Ba", "4i", 0.2611, 0, 0.3392], ["Ba", "4i", 0.3294, 0, 0.0079], ["Ba", "4i", 0.4084, 0, 0.6625], ["Sr", "2a", 0, 0, 0], ["Au", "2d", 0, 0.5, 0.5], ["Au", "4i", 0.1649, 0, 0.4942], ["Au", "4i", 0.2037, 0, 0.8287]], "relaxed_in": "r²SCAN", "starting_structure": "a calculated one from the Alexandria database"}, "values": {"mean_charges_e": null}, "ground_state": {"method": "r²SCAN", "program": "our DFT code", "energy_above_hull_meV_per_atom": 34, "magnetic_order": "ferromagnetic", "kind_of_order_is_decided_in_this_method": false}, "notes_on_the_results": {"notes": ["A run for this analysis departs from the ground state's: a moment differs by 0.26 μB. So one of the two isn't converged, or they are in different states. For that reason its figures, which follow, don't count as the crystal's values.", "Bader charges, in e, as each element's mean: Ba +1.04, Sr −0.87 and Au −1.50.", "Where an element's atoms differ, their charges by site are: Ba1 +1.08, Ba2 +1.16, Ba3 +0.96, Ba4 +0.97, Au1 −1.55, Au2 −1.43 and Au3 −1.53.", "The atoms' regions have mean volumes, in Å³, of: Ba 40.1, Sr 104.3 and Au 46.9.", "The remaining notes are on the crystal's structure and ground state.", "The magnetic order is undecided, since no order with opposed spins was tried. DFT often gives a metal weak moments that the real one lacks, so this one's may not be real."]}, "run_times": {"this_property": ["Our DFT code, r²SCAN single point with Bader charges, 2 runs (14 atoms, 150 k-points, spin-polarised): 3.3 to 3.6 min each on 16 vCPUs (Intel Xeon)."]}}